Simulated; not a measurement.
{"formula": "Fe2HfF8", "space_group": "I-42m", "property": "refractive index and optical absorption", "method": {"name": "r²SCAN+U by independent particles, moved to HSE06's gap, without excitons, local fields, phonons or spin–orbit coupling", "program": "dft", "known_error": "We have no test on magnets, and in our tests on 54 other crystals with direct gaps over 1.2 eV, it missed the refractive index measured below the gap by 3% on average."}, "notes": ["In a magnet one shift for all transitions is crude, and those within an ion's own shell, which colour many such crystals, are missing.", "The onsets share the error of HSE06's gap. In our tests on 44 magnetic insulators of 3d metals, HSE06 missed the measured gap, mostly an edge of absorption, by 0.7 eV on average, and was usually too wide.", "The remaining notes are on the crystal's structure and ground state.", "In our tests on five chlorides and bromides, the gap in r²SCAN with a U was up to 1.5 eV too narrow. We have tested no fluoride, whose gap may be several eV too narrow.", "r²SCAN+U can choose the wrong magnetic order, or give one to a crystal that really has none."], "caution": "Some of these results are doubtful; see the notes after them.", "values": {"refractive_index_at_long_wavelengths": 1.58, "electronic_permittivity": 2.49, "refractive_index_at_589_nm": 1.59, "birefringence_at_long_wavelengths": 0.005, "birefringence_at_589_nm": 0.005, "abbe_number": 70, "onset_of_direct_absorption_at_1_per_μm_eV": 5.39, "onset_above_band_gap_eV": 1.2, "onset_of_direct_absorption_at_10_per_μm_eV": 7.7, "direct_absorption_at_589_nm_per_μm": 0, "efficiency_of_an_ideal_solar_cell_0.5_μm_thick_by_direct_absorption_percent": 0.0}, "structure": {"cell": {"a": 4.954, "c": 10.591}, "sites": [["Fe", "4e", 0, 0, 0.3236], ["Hf", "2a", 0, 0, 0], ["F", "8i", 0.186, 0.186, 0.1694], ["F", "8i", 0.2294, 0.2294, 0.4363]], "relaxed_in": "r²SCAN+U (U = 2.5 eV on Fe)", "starting_structure": "a calculated one from the Open Quantum Materials Database"}, "ground_state": {"method": "r²SCAN+U", "program": "dft", "energy_above_hull_meV_per_atom": 9, "magnetic_order": "antiferromagnetic"}, "notes_on_the_results": {"notes": ["Every transition is moved up by 0.82 eV, which makes the least direct gap 4.19 eV, as in HSE06. That is also its band gap.", "The transition across r²SCAN+U's least direct gap, at Γ, is forbidden or nearly so: its Kane energy 2|p|²/m is under 0.01 eV. No transition at that point up to 3.0 eV higher has a mean Kane energy of 1 eV.", "Direct absorption that is under 1 per μm, but can still matter in a thick piece, begins at the least direct gap of 4.19 eV.", "Some polarisation reaches 1 per μm at 4.44 eV, but from 4.49 to 5.38 eV none does, and only at 5.40 eV do they all. By axis, it is first reached at 4.44 eV across c and 5.38 eV along c. In between, the strongest absorption falls back to 0.00 per μm, at 4.74 eV.", "Up to 11 eV, the mean ε₂, smoothed by 0.1 eV, has peaks of 0.23 at 5.5 eV, 0.24 at 6.7 eV and 0.35 at 7.7 eV.", "A weaker band lies below the main absorption, and the onset at 1 per μm may be either's.", "The remaining notes are on the crystal's structure and ground state.", "The crystal's relaxation began in space group I-4 with 11 atoms in the primitive cell, and ended within 0.03 Å of the higher symmetry of space group I-42m."]}, "run_times": {"this_property": ["HSE06 single point with band energies (11 atoms, 45 k-points, bands at 4 k-points, spin-polarised): 20 s on 16 vCPUs (AMD EPYC).", "r²SCAN+U single point with independent-particle optics (11 atoms, 288 k-points, 144-point k-mesh for the optics, 103 bands, k·p interpolation between the k-points, spin-polarised): 92 s on 4 vCPUs (AMD EPYC).", "r²SCAN+U single point with independent-particle optics (11 atoms, 288 k-points, 1 k-point for the optics, 32 empty bands, spin-polarised): 76 s on 4 vCPUs (AMD EPYC).", "Together these used 17 vCPU-minutes."]}}